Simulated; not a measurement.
{"title": "The residual resistivity of Co (hcp) with N between the sites, 12.0 for each 100 of all its sites", "composition, at.%": {"Co": 89.3, "N": 10.7}, "the perfect crystal": "Co (hcp), P6_3/mmc (194)", "series": ["The residual resistivity of Co (hcp) with N between the sites", "The residual resistivity of Co (hcp) with defects, about 12 for each 100 of all the crystal's sites", "The residual resistivity of conductors with N between the sites, about 12 for each 100 of all the crystal's sites"], "method": "The Kubo–Greenwood formula, summed by our own script on the levels and velocities of plane-wave PAW DFT in VASP 6.6.1, in PBEsol, r²SCAN and LDA, all on structures that PBEsol relaxed at 520 eV on 2×2×2 k-points. Each method has one self-consistent run on each cell, on 8 other inequivalent k-points, at 400 eV, with a Gaussian smearing of 0.1 eV and the PBE PAW datasets N and Co. The moments are collinear and began parallel, but were free to turn over, and no other magnetic order was tried. Each spin's resistivity is fitted alone, and the two are combined in parallel, as if no spin flipped. PBEsol comes first, since r²SCAN tends to overestimate metals' moments. A periodic cell conducts perfectly by itself, so each one's conductivity, as a mean over directions, was summed with an added scattering rate η of 0.1 to 0.5 eV (a Lorentzian's half width), and fitted to 1/(ρ + aη) + cη. The result is the cells' mean ρ, and the extrapolation is our own. The atoms are at rest, so it leaves out phonons, as well as grain boundaries, surfaces, spin–orbit coupling and localisation beyond the cell.", "structures found by": "Three supercells of different shapes each had 192 Co sites. In each, 23 N atoms were put at random, but at least 2.45 Å apart, on images of one place. That place is the lowest that the learned potential PET-MAD found for a lone one, by relaxing it from 4 holes and points between neighbours. Each cell was shaken and relaxed on PET-MAD, and PBEsol then relaxed its atoms and its cell. The disorder is frozen in, and wasn't annealed. We didn't calculate whether the crystal would hold so much, or would hold it in this form, so a real film may instead have other defects, clusters or a second phase.", "our tests": "We compared about 680 of our results with about 3 defects for each 100 sites, in PBEsol, with the dilute limit by another method and program, which they needn't match exactly. In hosts with ample carriers, about 530 defects with no spin gave a median of 0.99 times that limit, with four fifths between 0.78 and 1.22 times, and all between 0.3 and 2.5. Another 70 weak scatterers, whose limit is under 5 µΩ·cm, gave 0.8 to 2.3 times, and 34 that were run with spin 0.2 to 1.9. In semimetals and other hosts with few carriers, 46 gave 0.1 to 3.3 times. That leaves out the cases that we call unresolved and ten whose guests lay in another place, and no larger amount was compared. The functionals share these errors, so their spread is no bound on them.", "lab check": "This method narrowly passed its lab check on crystals. r²SCAN (or PBEsol, for three with moments) was off by a factor of 1.32 on average, where our limit for passing is 1.35, against the measured residual resistivities of 21 crystals with 2 to 26% of vacancies or solutes. It gave 0.6 to 1.3 times the measured value, but 3.5 times for one nitride whose perfect crystal is unstable. It put in the right order all ten pairs that differ only in amount, and whose measured values differ by over 20%. None had interstitials or exchanged atoms, and none was of NiAl, TiN, Ru, Mo, Rh or Ir.", "doubts": ["Its moments began parallel, and its electrons' spins never flip. Unaligned moments or spin–orbit coupling could raise the value. r²SCAN tends to overestimate metals' moments.", "Some of these results are doubtful; see the notes after them."], "results": {"PBEsol": {"the residual resistivity, in µΩ·cm": 76.4, "the same from each cell alone, µΩ·cm": [79.0, 73.9, 76.3], "the same from η of 0.2 to 0.6 eV, µΩ·cm": 78.1, "the same for each spin alone, along the starting moments and against them, as a mean over the cells with spin, µΩ·cm": [160, 150], "the same for the perfect crystal, which should give zero, µΩ·cm": 0.3, "the perfect crystal's for each spin alone, µΩ·cm": [0.3, 3.0], "states at the Fermi level, per eV and atom": 0.97, "the perfect crystal's states there": 0.84, "mean and largest size of an atom's moment, μB": [1.21, 1.76], "each cell's net moment and the sum of its atoms' moments' sizes, μB": [[258.5, 260.0], [258.3, 259.7], [257.6, 258.8]]}, "r²SCAN": {"the residual resistivity, in µΩ·cm": 98.6, "the same from each cell alone, µΩ·cm": [101, 94.3, 101], "the same from η of 0.2 to 0.6 eV, µΩ·cm": 100, "the same for each spin alone, along the starting moments and against them, as a mean over the cells with spin, µΩ·cm": [230, 170], "the same for the perfect crystal, which should give zero, µΩ·cm": 0.0, "the perfect crystal's for each spin alone, µΩ·cm": [0.0, 4.3], "states at the Fermi level, per eV and atom": 0.79, "the perfect crystal's states there": 0.76, "mean and largest size of an atom's moment, μB": [1.49, 1.99], "each cell's net moment and the sum of its atoms' moments' sizes, μB": [[316.7, 319.5], [319.0, 322.0], [316.5, 318.6]]}, "LDA": {"the residual resistivity, in µΩ·cm": 69.0, "the same from each cell alone, µΩ·cm": [69.3, 67.8, 69.9], "the same from η of 0.2 to 0.6 eV, µΩ·cm": 71.2, "the same for each spin alone, along the starting moments and against them, as a mean over the cells with spin, µΩ·cm": [140, 140], "the same for the perfect crystal, which should give zero, µΩ·cm": 0.6, "the perfect crystal's for each spin alone, µΩ·cm": [0.8, 2.5], "states at the Fermi level, per eV and atom": 1.0, "the perfect crystal's states there": 0.88, "mean and largest size of an atom's moment, μB": [1.13, 1.68], "each cell's net moment and the sum of its atoms' moments' sizes, μB": [[242.0, 243.5], [240.9, 242.3], [240.6, 242.0]]}}, "the methods' range, as % of their mean": 36, "the resistivity over the number of defects for each 100 of all the sites, µΩ·cm": {"PBEsol": 6.4, "r²SCAN": 8.2, "LDA": 5.8}, "each element's rough share of the states at the Fermi level within the atoms' spheres, in PBEsol, %": {"Co": 99, "N": 1}, "the relaxed cells, in PBEsol": {"density, g/cm³": 9.07, "the perfect crystal's density, g/cm³": 9.47, "swelling over the perfect crystal with as many sites, % by volume (unsure by 0.5 points or more)": 7.3, "a guest's mean number of host atoms within 1.25 times its distance from the second nearest": {"Co": 6.0}, "the largest principal strain of any cell against the perfect crystal, at equal volumes, % (unsure by up to 2 points)": 0.4, "rms move of the atoms from their sites, Å": 0.09, "shortest and typical distance from an atom of the first element to the nearest of the second, Å": {"N–N": [2.53, 2.67], "N–Co": [1.77, 1.81], "Co–Co": [2.32, 2.41]}}, "the first cell": {"vectors, Å": [[11.287, 2.179, 4.06], [5.025, -0.006, -12.201], [-2.507, 13.049, 0.008]], "atoms, Å": [["N", 7.55, 4.3, 2.03], ["N", 12.55, 13.03, -6.1], ["N", 3.79, 2.19, -2.08], ["N", 8.71, 6.53, -8.1], ["N", 10.0, 4.28, -6.06], ["N", 1.26, 2.11, -0.03], ["N", 7.53, 4.36, -10.18], ["N", 7.5, 13.07, -4.05], ["N", 1.24, 10.86, -0.04], ["N", 13.85, 6.56, -6.05], ["N", 11.28, 6.62, -6.06], ["N", 6.25, 2.18, -8.11], ["N", 5.03, 8.72, 1.99], ["N", 8.77, 2.1, -0.04], ["N", 7.56, 13.09, -8.1], ["N", 6.29, 6.52, 2.03], ["N", -0.04, 4.45, -0.04], ["N", 0.01, 8.69, -4.05], ["N", 8.81, 10.84, -4.04], ["N", 6.21, 10.8, -8.11], ["N", 3.77, 10.92, 2.0], ["N", 10.1, 4.44, -0.04], ["N", 1.27, 10.88, -6.09], ["Co", 4.97, 1.37, -11.14], ["Co", 6.27, 0.65, -9.16], ["Co", 1.3, 3.69, -3.09], ["Co", 2.53, 2.96, -1.05], ["Co", 6.24, 3.63, -11.18], ["Co", 7.58, 2.86, -9.14], ["Co", 5.01, 5.93, -11.18], ["Co", 6.2, 5.15, -9.12], ["Co", 3.76, 7.99, -11.18], ["Co", 4.99, 7.25, -9.13], ["Co", 3.73, 3.65, -7.05], ["Co", 5.02, 2.91, -5.08], ["Co", 3.79, 3.7, -3.13], ["Co", 5.08, 2.94, -1.03], ["Co", 3.86, 3.62, 0.97], ["Co", 10.05, 2.87, -9.14], ["Co", 2.52, 5.82, -7.04], ["Co", 3.76, 5.08, -5.08], ["Co", 2.55, 5.82, -3.08], ["Co", 3.77, 5.13, -1.07], ["Co", 2.55, 5.89, 0.93], ["Co", 8.8, 5.02, -9.11], ["Co", 1.35, 7.93, -3.03], ["Co", 2.53, 7.26, -1.06], ["Co", 6.28, 7.93, -11.19], ["Co", 7.41, 7.3, -9.15], ["Co", -0.01, 10.21, -3.01], ["Co", 1.28, 9.34, -1.07], ["Co", 4.96, 10.1, -11.18], ["Co", 6.19, 9.31, -9.17], ["Co", 3.75, 12.3, -11.18], ["Co", 4.91, 11.58, -9.18], ["Co", 6.24, 3.69, -7.04], ["Co", 7.47, 2.88, -5.03], ["Co", 6.3, 3.66, -3.08], ["Co", 7.47, 2.89, -1.1], ["Co", 6.22, 3.56, 0.99], ["Co", 12.57, 2.82, -9.08], ["Co", 5.0, 5.81, -7.05], ["Co", 6.23, 5.08, -5.04], ["Co", 5.02, 5.81, -3.05], ["Co", 6.29, 5.07, -1.08], ["Co", 5.02, 5.79, 0.9], ["Co", 11.26, 5.0, -9.11], ["Co", 3.76, 7.97, -7.09], ["Co", 5.01, 7.23, -5.06], ["Co", 3.79, 7.96, -3.06], ["Co", 5.04, 7.25, -1.08], ["Co", 3.73, 7.95, 0.92], ["Co", 10.03, 7.27, -9.11], ["Co", 2.57, 10.1, -7.13], ["Co", 3.8, 9.38, -5.04], ["Co", 2.58, 10.15, -3.05], ["Co", 3.82, 9.39, -1.1], ["Co", 2.52, 10.08, 0.97], ["Co", 8.76, 9.41, -9.09], ["Co", 1.24, 12.41, -7.13], ["Co", 2.56, 11.62, -5.03], ["Co", 1.26, 12.3, -3.07], ["Co", 2.57, 11.61, -1.1], ["Co", 1.23, 12.38, 1.0], ["Co", 7.51, 11.6, -9.16], ["Co", 2.48, 1.41, -3.12], ["Co", 3.81, 0.66, -1.05], ["Co", 7.59, 1.35, -11.19], ["Co", 6.27, 13.81, -9.2], ["Co", 8.73, 3.53, -7.09], ["Co", 10.03, 2.86, -4.98], ["Co", 8.77, 3.62, -3.04], ["Co", 10.12, 2.87, -1.08], ["Co", 8.83, 3.62, 0.98], ["Co", 10.05, 2.86, 3.06], ["Co", 7.39, 5.8, -7.03], ["Co", 8.67, 5.07, -5.0], ["Co", 7.5, 5.81, -3.06], ["Co", 8.76, 5.13, -1.13], ["Co", 7.59, 5.87, 0.9], ["Co", 8.84, 5.06, 3.06], ["Co", 6.2, 7.94, -7.05], ["Co", 7.5, 7.24, -5.04], ["Co", 6.27, 7.97, -3.06], ["Co", 7.54, 7.25, -1.1], ["Co", 6.39, 8.03, 0.87], ["Co", 7.6, 7.31, 3.05], ["Co", 4.93, 10.09, -7.04], ["Co", 6.23, 9.37, -5.07], ["Co", 5.03, 10.13, -3.06], ["Co", 6.29, 9.44, -1.09], ["Co", 5.13, 10.2, 0.86], ["Co", 11.36, 9.48, -9.13], ["Co", 3.74, 12.32, -7.08], ["Co", 4.96, 11.57, -5.06], ["Co", 3.77, 12.32, -3.06], ["Co", 5.02, 11.6, -1.08], ["Co", 3.82, 12.4, 0.93], ["Co", 10.14, 11.63, -9.16], ["Co", 4.94, 1.42, -7.06], ["Co", 6.26, 0.7, -5.07], ["Co", 5.09, 1.42, -3.12], ["Co", 3.77, 13.74, -1.06], ["Co", 5.03, 1.44, 0.99], ["Co", 8.86, 13.84, -9.14], ["Co", 11.34, 3.53, -7.1], ["Co", 12.59, 2.88, -5.05], ["Co", 11.32, 3.63, -3.04], ["Co", 12.58, 2.89, -1.05], ["Co", 11.39, 3.61, 0.99], ["Co", 1.21, 0.62, -1.06], ["Co", 10.02, 5.79, -7.07], ["Co", 11.33, 5.04, -4.98], ["Co", 10.03, 5.82, -3.04], ["Co", 11.39, 5.14, -1.09], ["Co", 10.07, 5.94, 0.96], ["Co", -0.04, 2.88, -1.11], ["Co", 8.71, 8.04, -7.03], ["Co", 9.99, 7.32, -4.98], ["Co", 8.77, 7.94, -3.01], ["Co", 10.05, 7.31, -1.06], ["Co", 8.81, 8.03, 0.95], ["Co", 9.97, 7.33, 2.95], ["Co", 7.53, 10.08, -7.05], ["Co", 8.76, 9.34, -5.07], ["Co", 7.48, 10.08, -3.01], ["Co", 8.75, 9.4, -1.03], ["Co", 7.58, 10.18, 0.99], ["Co", 8.78, 9.44, 3.04], ["Co", 6.17, 12.35, -7.06], ["Co", 7.45, 11.54, -5.11], ["Co", 6.19, 12.28, -3.04], ["Co", 7.52, 11.59, -1.0], ["Co", 6.33, 12.3, 1.0], ["Co", 7.54, 11.59, 3.03], ["Co", 7.51, 1.42, -7.02], ["Co", 6.18, 13.82, -5.04], ["Co", 7.48, 1.46, -3.06], ["Co", 6.28, 13.67, -1.07], ["Co", 7.48, 1.36, 1.02], ["Co", 6.28, 13.76, 3.06], ["Co", 13.81, 3.58, -7.11], ["Co", 3.71, 0.74, -9.13], ["Co", 13.8, 3.63, -3.03], ["Co", 3.76, 0.75, -5.08], ["Co", 12.59, 5.75, -7.14], ["Co", 13.81, 5.02, -4.99], ["Co", 12.57, 5.83, -3.0], ["Co", 2.52, 2.91, -5.09], ["Co", 11.32, 8.1, -7.1], ["Co", 12.56, 7.35, -4.94], ["Co", 11.29, 7.99, -3.0], ["Co", 1.28, 5.09, -5.08], ["Co", 11.32, 7.98, 0.99], ["Co", 1.3, 5.17, -1.11], ["Co", 10.03, 10.15, -7.09], ["Co", 11.33, 9.45, -5.07], ["Co", 10.1, 10.09, -2.99], ["Co", 11.33, 9.35, -1.03], ["Co", 9.99, 10.12, 1.06], ["Co", 0.01, 7.3, -1.04], ["Co", 8.87, 12.31, -7.08], ["Co", 10.08, 11.58, -5.1], ["Co", 8.85, 12.36, -2.96], ["Co", 9.94, 11.61, -0.97], ["Co", 8.77, 12.34, 1.05], ["Co", -1.29, 9.4, -1.03], ["Co", 10.0, 1.48, -7.04], ["Co", 8.83, 13.83, -5.08], ["Co", 10.06, 1.51, -3.01], ["Co", 8.82, 13.76, -0.98], ["Co", 7.59, 14.43, 1.06], ["Co", 8.8, 13.76, 3.04], ["Co", 15.04, 5.78, -7.13], ["Co", 4.94, 2.9, -9.12], ["Co", 13.8, 8.08, -7.11], ["Co", 3.81, 5.13, -9.02], ["Co", 12.57, 10.13, -7.12], ["Co", 2.52, 7.29, -9.1], ["Co", 12.56, 10.09, -3.05], ["Co", 2.56, 7.22, -5.09], ["Co", 11.26, 12.27, -7.16], ["Co", 12.55, 11.53, -5.05], ["Co", 11.26, 12.29, -3.06], ["Co", 1.34, 9.37, -5.07], ["Co", 10.06, 14.51, -7.08], ["Co", 11.23, 13.79, -5.04], ["Co", 10.03, 14.55, -3.03], ["Co", -0.04, 11.67, -5.06], ["Co", 10.03, 14.5, 1.0], ["Co", -0.07, 11.63, -1.07], ["Co", 13.85, 12.29, -7.17], ["Co", 3.75, 9.37, -9.14], ["Co", 12.54, 14.54, -7.15], ["Co", 2.55, 11.63, -9.11]]}, "notes_on_the_results": {"doubts": ["The methods differ by over 30%."]}, "run_times": ["relaxations with the learned potential PET-MAD, and not DFT, 5 runs (57 to 215 atoms): 27 to 47 s each on 4 vCPUs (AMD EPYC, Intel Xeon).", "PBEsol test for moments, in VASP, 4 runs (192 to 215 atoms): 2,437 to 5,105 s each on 32 vCPUs (AMD EPYC, Intel Xeon).", "PBEsol relaxation, in VASP, 5 runs (192 to 215 atoms): 1,416 to 13,535 s each on 32 vCPUs (AMD EPYC).", "single point with optical matrix elements, in VASP, with no result as it ran out of memory, 9 runs: 7,102 to 17,187 s each on 32 vCPUs (AMD EPYC, Intel Xeon).", "r²SCAN single point with optical matrix elements, in VASP, 6 runs (192 to 215 atoms): 5,878 to 18,108 s each on 32 vCPUs (AMD EPYC, Intel Xeon).", "PBEsol single point with optical matrix elements, in VASP, 6 runs (192 to 215 atoms): 4,151 to 15,657 s each on 32 vCPUs (AMD EPYC, Intel Xeon).", "LDA single point with optical matrix elements, in VASP, 6 runs (192 to 215 atoms): 5,958 to 12,760 s each on 32 vCPUs (AMD EPYC, Intel Xeon)."]}